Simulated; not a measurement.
{"material": "amorphous In₄₃Ge₂₂Sn₁₉Si₁₆ oxide", "nominal_atomic_percent": {"Ge": 7.9, "In": 15.44, "O": 64.09, "Si": 5.75, "Sn": 6.82}, "how_its_cells_were_made": "The learned potential PET-MAD-S 1.6 cooled 6 melts of about 103 atoms (starting temperature 3000 to 3600 K) at 66 to 78 K/ps, with its pressure corrected to DFT's, to 45% of their starting temperature, and then to 300 K in a few ps. VASP, in r²SCAN+rVV10 without spin, then relaxed each glass's atoms and volume at 0 K. Springs kept the hot anions from pairing. So fast a quench leaves more disorder than a real glass has, and the composition may really crystallise or unmix.", "cell": "Number 1 of 6. One cell's values scatter about the glass's.", "atoms_in_the_cell": {"Ge": 8, "In": 16, "O": 66, "Si": 6, "Sn": 7}, "structure": {"method": "A learned potential's quench, last relaxed in r²SCAN+rVV10 by our DFT code.", "cubic_cell_side_angstrom": 11.122, "positions_angstrom": {"Ge": [[9.25, 7.2, 7.33], [6.1, 6.76, 9.33], [0.55, 10.52, 1.44], [2.35, 4.35, 10.74], [10.54, 3.5, 9.97], [6.12, 1.46, 7.6], [1.65, 9.26, 9.86], [10.8, 0.45, 4.06]], "In": [[3.52, 4.23, 4.2], [4.17, 4.55, 7.51], [1.24, 6.16, 8.54], [3.01, 8.68, 3.68], [8.23, 3.39, 0.82], [6.99, 8.59, 0.19], [8.51, 10.48, 6.04], [8.39, 5.73, 4.92], [7.6, 4.13, 7.82], [1.3, 7.14, 0.9], [1.72, 9.98, 6.29], [2.03, 2.22, 2.14], [4.81, 6.32, 1.54], [3.56, 0.1, 8.42], [10.78, 8.03, 4.22], [9.72, 9.52, 8.99]], "O": [[9.97, 6.85, 5.76], [3.12, 10.51, 4.83], [4.72, 9.95, 2.9], [6.39, 7.78, 2.01], [2.83, 5.68, 0.7], [9.57, 0.17, 7.81], [2.88, 4.57, 9.11], [7.45, 1.21, 6.31], [0.33, 2.26, 9.17], [2.11, 0.16, 1.53], [10.32, 4.88, 2.49], [5.64, 10.2, 10.95], [11.06, 10.94, 5.68], [7.94, 6.06, 7.12], [3.09, 6.56, 7.45], [10.18, 2.98, 0.45], [8.95, 3.93, 9.35], [2.48, 3.95, 6.05], [1.91, 7.55, 9.96], [0.05, 2.58, 6.1], [9.07, 0.75, 4.21], [9.08, 9.15, 4.51], [2.87, 8.56, 1.57], [4.86, 5.28, 5.55], [5.81, 3.14, 7.1], [8.16, 5.45, 1.04], [4.96, 4.54, 2.61], [8.56, 8.83, 7.38], [4.12, 6.85, 3.57], [8.23, 3.84, 5.64], [6.68, 6.98, 4.61], [0.29, 4.78, 7.45], [2.5, 2.79, 0.25], [4.71, 1.1, 1.09], [0.55, 9.3, 0.19], [7.78, 1.06, 0.7], [10.36, 7.07, 0.91], [7.48, 3.17, 2.84], [0.28, 4.83, 4.85], [3.72, 2.31, 3.38], [4.49, 8.0, 5.76], [8.62, 9.96, 10.62], [0.19, 10.02, 3.12], [5.35, 7.87, 8.19], [6.02, 1.44, 3.94], [2.99, 10.3, 10.26], [0.44, 1.75, 3.32], [8.95, 6.91, 3.16], [3.13, 9.21, 7.71], [0.95, 6.72, 3.06], [6.65, 9.88, 4.87], [1.5, 8.32, 5.11], [5.24, 7.12, 10.83], [1.97, 0.71, 7.29], [7.66, 7.44, 9.7], [0.62, 4.87, 10.32], [5.89, 5.14, 8.74], [4.76, 1.54, 9.09], [7.23, 1.29, 8.97], [1.85, 4.27, 2.87], [6.19, 3.07, 0.36], [8.1, 9.81, 1.91], [10.23, 0.3, 1.11], [10.49, 7.39, 8.55], [5.0, 0.31, 6.77], [0.65, 9.9, 8.6]], "Si": [[0.57, 5.13, 3.3], [8.72, 10.88, 0.85], [9.42, 6.09, 1.76], [0.82, 4.01, 6.16], [3.99, 7.88, 7.34], [5.09, 6.75, 4.89]], "Sn": [[5.02, 11.0, 4.68], [7.45, 8.64, 3.46], [6.08, 1.16, 10.64], [0.07, 1.23, 7.52], [7.78, 2.23, 4.57], [3.97, 10.31, 1.05], [5.47, 2.63, 2.27]]}}, "density": {"method": "The volume that VASP's r²SCAN+rVV10 gave after the learned potential's quench.", "known_error": "It was 4% from the measured density (root mean square) in 45 oxide glasses and dense films.", "g_per_cm3": 5.4}, "thermal_conductivity": {"method": "Calculated by the harmonic theory of Allen and Feldman, in r²SCAN+rVV10 without spin, by our plane-wave PAW DFT code. That relaxed the cell's atoms again at its volume, to 0.003 eV/Å, and found its force constants by perturbation theory, at 500 eV and Γ. They were interpolated to 4×4×4 wavevectors, with the long-ranged forces of the Born charges. A mode's diffusivity sums its couplings to the others by the heat flux, and we gave that sum's delta function a Gaussian's standard deviation of 1.1 meV, which is four spacings of the lower half of the modes. The modes have Bose–Einstein statistics, and the structure is frozen at every temperature. Anharmonicity, the long free paths of sound waves, any electrons' heat and a film's interfaces are left out.", "known_error": "It usually reads low, and it failed its check on films. For about 55 bulk oxide glasses at room temperature, it gave a median 0.8 of the measured value, and 0.65 to 1.1 for eight in ten. About a quarter of those were measured as diffusivities, which we multiplied by our own heat capacities. For 19 oxide and nitride films the median was 0.8 too, but that range was 0.5 to 1.6, and it predicted the changes between one laboratory's films no better than assuming none. In–Zn and In–Ga–Zn oxides read 0.45 to 0.75, and no oxide of Hf or Zr could be checked. Other temperatures are nearly unchecked, and the cold values can be much lower still, as Si₃N₄'s was at 100 K.", "at_300_k_w_per_m_k": 0.629, "along_x_y_and_z_at_300_k_w_per_m_k": [0.596, 0.587, 0.703], "by_temperature_w_per_m_k": {"100 K": 0.376, "150 K": 0.482, "200 K": 0.55, "250 K": 0.596, "300 K": 0.629, "400 K": 0.669, "500 K": 0.691, "600 K": 0.705}}, "dielectric_response": {"method": "Perturbation theory in r²SCAN+rVV10 by our DFT code, on a shifted 2×2×2 mesh, with the ions' part from the harmonic modes at Γ. One soft mode can dominate that part in a cell.", "known_error": "These weren't themselves checked against measurements. In 356 oxide cells both constants were a median 2% above those of a method in VASP, whose static constant erred by about 25% against measured oxides. That one was 1.6 to 1.8 times too high for five of nine films with much La or Zr, and only 0.4 to 0.6 of the four highest measured constants, those of Nb₂O₅, SrTa₂O₆, LaLuO₃ and a bismuth borate.", "electronic_dielectric_constant": 3.58, "static_dielectric_constant": 10.9, "mean_born_charges_e": {"Ge": 3.38, "In": 3.27, "O": -1.92, "Si": 3.28, "Sn": 3.95}}, "run_times": ["r²SCAN+rVV10 relaxation, perturbation theory with a field and Allen–Feldman sums in our DFT code (103 atoms): 664 s on 16 vCPUs (AMD EPYC)."]}